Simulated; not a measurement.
{"formula": "Pd2TiIn", "space_group": "P6_3/mmc", "property": "optical response and colour of a metal", "method": {"name": "r²SCAN", "program": "dft", "known_error": "In our tests on 21 metals, its reflectance near 633 nm missed the measured one by 4 percentage points in the median, but by 19 to 28 in copper, TiN and AuAl₂, and in an earlier test by 38 in VN."}, "notes": ["The spectrum is that of independent particles, without local fields or spin–orbit coupling. The free electrons' damping isn't calculated, but taken as 0.1 eV. The transitions between bands are smeared by 0.1 eV, and their lifetimes, which would smooth peaks and dips, are left out.", "A reflectance is a flat surface's at normal incidence, and the colour is that of its mirror reflection in daylight. They and ε are means over polarisations. The film is free-standing and has that mean ε, and the sunlight is AM1.5G. The sphere is far smaller than the wavelength, and a value for a range is a mean over photon energy. The dip is the lowest clear local minimum from 390 to 750 nm, and its place is only rough.", "The lowest plasmon is taken as the first energy at which ε₁ rises through zero with an ε₂ under 2, or under 5 if that zero is sharp. The strongest peak of energy loss can lie far higher. Over 8 eV ε₁ often grazes zero, so the plasmon can be many eV wide, and another zero could have counted. Its energy hasn't been tested against measurement."], "structure": {"cell": {"a": 4.395, "c": 8.264}, "sites": [["Pd", "4f", "1/3", "2/3", 0.585], ["Ti", "2a", 0, 0, 0], ["In", "2c", "1/3", "2/3", 0.25]], "relaxed_in": "r²SCAN", "starting_structure": "a calculated one from the Open Quantum Materials Database"}, "values": {"unscreened_plasma_energy_of_free_electrons_eV": 3.35, "least_unscreened_plasma_energy_over_polarisations_eV": 2.48, "polarisation_of_plasmon_and_onset": "along c", "lowest_plasmon_eV": 10.53, "interband_onset_eV": 0.44, "reflectance_percent": {"450 nm": 48, "550 nm": 51, "633 nm": 53, "650 nm": 55}, "permittivity_at_633_nm": {"ε1": -0.1, "ε2": 20}, "dip_in_reflectance": {"wavelength_nm": 490, "reflectance_percent": 46}, "interband_ε2": {"0.5 eV": 17, "0.75 eV": 43, "1 eV": 43, "1.25 eV": 31, "1.5 eV": 29, "2 eV": 19, "3 eV": 16, "5 eV": 9.8}, "plasmonic_quality_−ε1/ε2_at_633_nm": 0.01, "colour_CIELAB": {"L*": 76, "a*": 2, "b*": 3, "C*": 4}, "sunlight_absorbed_by_an_opaque_piece_percent": 44, "daylight_through_a_10_nm_film_percent": 25, "width_of_hyperbolic_range_eV": 0.16, "absorption_of_a_small_sphere_in_water_um2_per_um3": {"400 to 700 nm": 14, "700 to 1350 nm": 4.5}, "mean_interband_ε2_from_800_to_2500_nm": 34}, "ground_state": {"method": "r²SCAN", "program": "dft", "energy_above_hull_meV_per_atom": 62, "magnetic_order": "none"}, "notes_on_the_results": {"notes": ["The free electrons' plasma energy is 3.35 eV (2.5 across c and 4.6 along c). The plasmon is given for light polarised along c, where the crystal conducts best. That polarisation's ε₁ first rises through zero at 0.71 eV, but with an ε₂ of 16 that is too damped to count as a plasmon. The lowest zero that is sharp, or has little loss, is the plasmon at 10.53 eV.", "Up to 8 eV, the mean ε₂ of the transitions between bands has a local peak of 46 at 0.9 eV. For light polarised along c, the ε₂ of the transitions between bands first reaches 1 at 0.44 eV. A clear window, in which it stays under 1 just above the plasmon, is looked for only where the plasmon lies under 5 eV.", "At 633 nm, by axis, ε is 1.8 + 18i across c and −3.9 + 24i along c. Depending on the polarisation, it reflects 50% across c and 59% along c, a contrast of 9 points.", "Between 0.5 and 5 eV, a small sphere of it in water absorbs with its most prominent peak at 3.84 eV, where its cross-section for each volume is 43 μm² per μm³ and ε is −2.7 + 5.0i for the polarisation that absorbs most. By 5 eV that cross-section has risen further, to 55. The sphere's plasmon needs ε₁ near −3.5 and a small ε₂.", "From 0.46 eV to 0.62 eV the crystal is hyperbolic: ε₁ is negative for one polarisation and positive for another, and in both larger in size than ε₂. The loss matters least at 0.60 eV, where ε is 43 + 33i across c and −19 + 13i along c. Its lower end is set by the positive ε₁, and just beyond it ε is 29 + 29i across c. Its upper end is set by the negative ε₁, and just beyond it ε is −12 + 13i along c.", "The remaining notes are on the crystal's structure and ground state.", "The crystal lies 62 meV per atom above another structure of this formula, one from the Materials Project in space group Fm-3m."]}, "run_times": {"this_property": ["r²SCAN single point with independent-particle optics (8 atoms, 600 k-points, 134 bands, k·p interpolation between the k-points): 91 s on 4 vCPUs (Intel Xeon)."]}}